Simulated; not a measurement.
{"formula": "Hf2FeP2", "space_group": "P6_3/mmc", "property": "band gap", "method": {"name": "HSE06, without phonons or spin–orbit coupling", "program": "dft", "known_error": "In our tests HSE06 closed several narrow gaps, of up to 0.3 eV, and an optical one of 0.75 eV. A zero can also be false where the real crystal has a lower symmetry."}, "notes": ["The run keeps the crystal's symmetry, so it could miss a gap that needs orbitals or charges to order.", "The remaining notes are on the crystal's structure and ground state.", "r²SCAN puts the magnetic metals Cr, Fe and Co too low in energy beside many of their compounds, so one that has been made can seem unstable, most of all where that element is among its competing phases.", "r²SCAN can give a metal moments that are too large, or that the real one lacks, and can choose the wrong order."], "caution": "The crystal's structure or ground state is in some doubt; see the notes after the results.", "structure": {"cell": {"a": 3.881, "c": 11.941}, "sites": [["Hf", "4f", "1/3", "2/3", 0.6149], ["Fe", "2b", 0, 0, 0.25], ["P", "2a", 0, 0, 0], ["P", "2c", "1/3", "2/3", 0.25]], "relaxed_in": "r²SCAN", "starting_structure": "a calculated one from the Alexandria database"}, "values": {"band_gap_eV": 0.0}, "ground_state": {"method": "r²SCAN", "program": "dft", "energy_above_hull_meV_per_atom": 137, "band_gap_eV": 0.0, "band_gap_with_spin_orbit_eV": 0.0, "magnetic_order": "antiferromagnetic"}, "notes_on_the_results": {"notes": ["The remaining notes are on the crystal's structure and ground state.", "In its magnetic order, a distortion strains the crystal by up to 0.2%, which is averaged out in the structure that is given."]}, "run_times": {"this_property": ["HSE06 single point with band energies (20 atoms, 48 k-points, bands at 7 k-points, spin-polarised): 3.0 min on 32 vCPUs (Intel Xeon).", "HSE06 single point (20 atoms, 48 k-points, spin-polarised): 50 s on 16 vCPUs (AMD EPYC).", "Together these used 1.8 vCPU-hours."]}}